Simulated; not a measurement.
{"formula": "Ag2MnGeS4", "space_group": "I-4", "property": "lattice thermal conductivity", "of": {"temperature_K": 600}, "method": {"name": "the phonons' Boltzmann equation with three-phonon, four-phonon and isotope scattering but none by spins, and wave-like tunnelling between branches, on forces from r²SCAN", "program": "The DFT code, phono3py 4.13 and FourPhonon 1.3, with our own scripts for the force constants", "known_error": "In our tests near 300 K, some in PBEsol, crystals that were too anharmonic for this method or had imaginary modes came out at 0.3 to 4 times the measured value."}, "notes": ["The crystal is taken as perfectly ordered, and any mixing of its elements on one kind of site, as in a solid solution, would usually lower the conductivity, and greatly if their masses differ widely.", "The forces are those of the antiferromagnetic state that was calculated, at 0 K. Heat that the spins carry is left out, and so is their scattering of phonons. That scattering would lower the lattice's part, above all where the spins are disordered. In our test at 300 K, MnF₂, MnO and MnTe, and NiO and Fe₂O₃ with a U, came out at 0.7 to 1.4 times their measured conductivities, but Cr₂O₃ at 3.4 times.", "An element's sites are numbered in the order in which the structure lists them.", "Wavevectors q are in the reciprocal axes of the conventional cell.", "The remaining notes are on the crystal's structure and ground state.", "r²SCAN can choose the wrong magnetic order, or give one to a crystal that really has none."], "caution": "Some of these results are doubtful; see the notes after them.", "values": {"conductivity_W_per_m_K": null}, "structure": {"cell": {"a": 5.735, "c": 10.742}, "sites": [["Ag", "2a", 0, 0, 0], ["Ag", "2c", 0, 0.5, 0.25], ["Mn", "2b", 0, 0, 0.5], ["Ge", "2d", 0, 0.5, 0.75], ["S", "8g", 0.2147, 0.2654, 0.6301]], "relaxed_in": "r²SCAN", "starting_structure": "a calculated one, made by putting other elements into a structure from the Materials Project or the Crystallography Open Database and relaxing it with the learned potential PET-OMat"}, "ground_state": {"method": "r²SCAN", "program": "dft", "energy_above_hull_meV_per_atom": 0, "magnetic_order": "antiferromagnetic"}, "notes_on_the_results": {"notes": ["The conductivity isn't settled, since in displacements as large as thermal motion's at 600 K the cubic forces are 32.4% of the harmonic ones, and we trust force constants of the lattice at rest only up to 30%. The fitted force constants give no imaginary phonon.", "Its phonons' widths are on average 12.7% of their frequencies, where we trust this perturbation theory only up to 8%. Without four-phonon scattering, whose calculated rates are unsure once they are so high, the mean width would be 7.6%. The solution itself came to 0.43 W/(m K), as a mean over directions. That and the figures below may be far off, and count as no values. In our tests, crystals that were too anharmonic mostly came out at 0.4 to 0.9 times their measured conductivities, but CuI at 4 times. The force constants were fitted to the forces in 86 randomly displaced supercells, with Born charges found by perturbation theory with PBEsol+U, on the crystal as relaxed in that, with a U of 3.9 eV on Mn.", "By direction, the solution came to 0.45 W/(m K) in the plane of a and b, and 0.41 along c.", "The heat capacity is 1.83 MJ/(m³ K). In displacements as large as classical thermal motion's, the cubic forces are 32% of the harmonic ones. The strongest bonds set that figure, which says little of a loosely held atom. Over all the modes, most of which carry little heat, the phonons' widths are on average 12.7% of their frequencies, and would be 7.6% without four-phonon scattering. Four-phonon collisions make 43% of the scattering of those that carry the heat.", "Half of the heat is carried by phonons below 31 cm⁻¹, and nine tenths below 120, in a spectrum that reaches 393 and whose widest gap runs from 306 to 349. Half is carried by free paths of over 3.9 nm, in modes that hold 0.67% of the heat capacity. Half is carried by phonons that are faster than 1.5 km/s, and half by those that live longer than 1.8 ps. These medians follow whichever modes still carry the heat, so more scattering can raise them.", "By frequency, in steps of 25 cm⁻¹ from zero, the shares of the heat are 44, 29, 7, 3, 7, 2, 1, 0, 1 and 0%, with 5% above 250. By branch, counted from the lowest at each wavevector, the first 6 carry 25, 25, 8, 5, 12 and 3%, and the other 18 together 21%.", "These are the 8 modes with the largest shares of the heat on this mesh of 1,210 wavevectors, each with its number of equivalent wavevectors, its frequency, speed and lifetime, and their joint share: branch 2 at q = (1/11, 0, 0), ×4, 12 cm⁻¹, 2.2 km/s, 25 ps, 7.4%; branch 1 at q = (1/11, 0, 1/5), ×8, 12 cm⁻¹, 1.4 km/s, 18 ps, 4.6%; branch 1 at q = (1/11, 0, 0), ×4, 10 cm⁻¹, 1.9 km/s, 14 ps, 3.3%; branch 1 at q = (1/11, 1/11, 1/5), ×8, 16 cm⁻¹, 1.6 km/s, 10 ps, 2.7%; branch 2 at q = (1/11, 0, 1/5), ×8, 19 cm⁻¹, 2.1 km/s, 5.2 ps, 2.7%; branch 2 at q = (1/11, 1/11, 1/5), ×8, 16 cm⁻¹, 1.6 km/s, 8.1 ps, 2.2%; branch 5 at q = (1/11, 1/11, 1/5), ×8, 42 cm⁻¹, 3.0 km/s, 2.1 ps, 2.1%; branch 3 at q = (0, 0, 1/5), ×2, 24 cm⁻¹, 3.6 km/s, 4.0 ps, 2.0%. The modes nearest Γ also stand for the longer waves that the mesh misses, so their shares, and those of the lowest frequencies, depend on the mesh. The four-phonon rates are sampled at random, so the lifetime and share of a mode that is scattered mostly that way can be far off.", "It would be 56% higher without four-phonon scattering, the same with one isotope of each element, and the same by relaxation times, which treat every collision as resisting the flow. Tunnelling between modes gives 51% of it, or 0.22 W/(m K), which is left out of the shares of the heat above. Our own correction for the longest sound waves, which phono3py's mesh samples poorly, gives 7% of the conductivity. In grains of 100 nm, whose walls scatter every phonon, it is 0.41 W/(m K), or 95% as much. That includes 0.22 W/(m K) of tunnelling, which was calculated again with the walls' scattering added to the modes' widths. Of the heat in those grains, tunnelling aside, half is carried below 34 cm⁻¹ and nine tenths below 140, and the lowest three branches carry 54%. With tunnelling, the conductivity within such a grain is 0.42 W/(m K) along a, 0.42 along b and 0.39 along c. Tunnelling isn't calculated again for the mean values without four-phonon scattering and with one isotope of each element, but is held at 0.22 W/(m K).", "By the fitted force constants, the lowest optical mode at Γ is 29 cm⁻¹, moving the atoms mostly perpendicular to c, with 79% of its kinetic energy on Ag (44% on Ag2 and 36% on Ag1) and 15% on S; and the lowest mode of the waves that double the cell, at q = (1/2, 0, 1/2), is 31 cm⁻¹, with 74% of its kinetic energy on Ag (45% on Ag2 and 29% on Ag1) and 16% on S. Under 40 cm⁻¹ the fit can be off by tens of cm⁻¹, and can hide a weak instability. A mode can be low because its atoms are heavy, so these shares needn't show which atom is held most loosely.", "At 600 K its phonons are strongly damped. Heat then also shifts their frequencies, which is left out, and can change the value by a third or more.", "A separate calculation of its harmonic spectrum, by frozen waves, found no imaginary mode at its own wavevectors.", "The remaining notes are on the crystal's structure and ground state.", "Without a U, the gap in r²SCAN of a compound with moments on an open d shell can be several times too narrow."]}, "run_times": {"this_property": ["Drawing of randomly displaced supercells: 2 s on 4 vCPUs (AMD EPYC).", "r²SCAN single point, 90 runs (spin-polarised): from 17 s (48 atoms, 2×2×2 k-mesh) to 87 s (80 atoms, 12 k-points) on 16 vCPUs (AMD EPYC), summing to 54 min.", "PBEsol+U single point, 2 runs (16 atoms, spin-polarised): 18 s (36 k-points) and 34 s (128 k-points) on 4 vCPUs (AMD EPYC).", "PBEsol+U relaxation (16 atoms, 36 k-points, spin-polarised, 6 steps): 17 s on 16 vCPUs (AMD EPYC).", "PBEsol+U single point with band energies (16 atoms, 128 k-points, bands at 31 k-points, spin-polarised): 15 s on 16 vCPUs (AMD EPYC).", "PBEsol+U single point with band energies (16 atoms, 128 k-points, bands at 3 k-points, spin-polarised): 36 s on 4 vCPUs (AMD EPYC).", "PBEsol+U DFPT permittivity and Born charges with their ground state (16 atoms, 64 k-points, 216-point k-mesh for the density and further k-points of its own for the field's response, spin-polarised): 95 s on 32 vCPUs (AMD EPYC).", "phono3py and FourPhonon, phonon Boltzmann transport with three-phonon scattering and randomly sampled four-phonon processes, after a fit of force constants to given forces (8 atoms, 1,210 three-phonon q-points): 3.5 min on 16 vCPUs (AMD EPYC).", "Together these used 16 vCPU-hours."]}}